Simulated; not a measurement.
{"formula": "RbFe(CO3)2", "space_group": "R-3", "property": "magnetocrystalline anisotropy and orbital moments", "method": {"name": "r²SCAN with spin–orbit coupling, in the projected form, by second variation", "program": "dft", "known_error": "On insulators with first-row d³ or high-spin d⁵ ions in our tests, it missed the measured anisotropy by up to 0.35 meV per magnetic atom. On eight of those in the DFT code, second variation missed by up to 0.13 meV, which was half of that crystal's measured value, and gave the wrong sign for one with a tiny anisotropy. r²SCAN has no unique form for spins that can tilt. On 60 random magnets with small cells, in the DFT code but with older PAW data and coarser k-meshes, the spin–orbit part in its multicollinear form, which we trust less, differed from the projected form's by a median of 21%, and had the other sign for 6. In the projected form, second variation came within 10% of self-consistent runs for 56 of the 58 of those that had both."}, "notes": ["These values belong to the calculated collinear order, which may well not be the real one, and another order would have others.", "The anisotropy is for 0 K, and includes the dipolar energy. We haven't tested the orbital moments against measurements.", "The remaining notes are on the crystal's structure and ground state.", "A non-collinear magnetic order, of which none was calculated, may be lower.", "In our tests on oxides, the gap in r²SCAN with a U missed measured ones by 0.5 eV on average, and was about as often too wide as too narrow.", "r²SCAN+U can choose the wrong magnetic order, or give one to a crystal that really has none."], "caution": "Some of these results are doubtful; see the notes after them.", "structure": {"cell": {"a": 4.865, "c": 19.132}, "sites": [["Rb", "3a", 0, 0, 0], ["Fe", "3b", 0, 0, 0.5], ["C", "6c", 0, 0, 0.2254], ["O", "18f", 0.0452, 0.437, 0.8941]], "relaxed_in": "r²SCAN+U (U = 2.5 eV on Fe)", "starting_structure": "a calculated one, made by putting other elements into a structure from the Materials Project or the Crystallography Open Database and relaxing it with the learned potential PET-OMat"}, "values": {"anisotropy_constant_MJ_per_m3": 0.028, "anisotropy_energy_meV_per_magnetic_atom": 0.023, "easy_axis": "[−0.63 −0.90 1]", "hard_axis": "[1 0.48 0.03]", "direction_is_clear_of_the_known_error": false, "orbital_moments_μB": {"spins along [−0.63 −0.90 1]": {"Fe": 0.016}, "spins along [0 1 0.04]": {"Fe": 0.015}}}, "ground_state": {"method": "r²SCAN+U", "program": "dft", "energy_above_hull_meV_per_atom": 0, "magnetic_order": "antiferromagnetic"}, "notes_on_the_results": {"notes": ["In the calculated order, spins are opposed in 2/3 of the Fe–Fe pairs at 4.87 Å and in 1/3 at 6.97 Å. The real crystal's pattern can be another.", "Spin–orbit coupling is added to the collinear state by second variation. In r²SCAN the spin moments within atomic spheres are Fe ±3.97, O ±0.06 μB. This calculation leaves out the U, so its moments and gap differ from the ground state's. Without spin–orbit coupling, and on a rough k-mesh, the gap is about 1.8 eV.", "The easiest direction comes out as [−0.63 −0.90 1]. Spins along [0 1 0.04] cost 0.0225 meV per magnetic atom more, and along [1 0.48 0.03], the hardest, 0.0831. The barrier between the first two is K = 0.0276 MJ/m³. K is less than semilocal functionals usually miss by in an insulator, so which direction is easier isn't settled. The order has less symmetry than the crystal, and this is for the domain whose spins are reversed by the shortest step along [110] and kept by that along b.", "In meV per magnetic atom, the energy along [0 1 0.04] less that along [−0.63 −0.90 1] is made of +0.0311 from spin–orbit coupling in second variation and −0.0086 from the dipolar fields between the atoms (without a sample's shape). Half the change in each element's spin–orbit energy is Rb −0.0006, Fe +0.0220, C +0.0006, O +0.0080. That splits what two elements cause together equally between them, and would add up to the first part if second order were exact.", "Orbital moments are means over a site's atoms, projected on orthogonalised (Löwdin) atomic orbitals, in second variation, and positive where parallel to the atom's spin.", "The dipolar part is summed over the spin density of the run without spin–orbit coupling. It leaves out each atom's field on itself, taking an atom to be all the points that lie nearest to it. With touching spheres as the atoms, it would be −0.0076 meV per magnetic atom, in place of −0.0086.", "In its projected form, r²SCAN sees the spin density only along the direction that is being tested, so a tilt of the spins away from that direction has no exchange field.", "The finest k-mesh has 384 points, with a smearing of 0.05 eV. The directions are compared by their free energies at that smearing. The PAW data and the cutoff, of 594 eV, are the defaults of the DFT code."]}, "run_times": {"this_property": ["r²SCAN single point (20 atoms, 48 k-points, spin-polarised): 35 s on 4 vCPUs (Intel Xeon).", "NumPy and SciPy, dipolar sum over the spin density: 30 s on 4 vCPUs (Intel Xeon).", "r²SCAN single point with force-theorem magnetic anisotropy, continued from the converged state, 2 runs (20 atoms, 48 k-points, spin-polarised): 3.1 min and 9.6 min (384-point k-mesh for the non-self-consistent bands) on 4 vCPUs (Intel Xeon).", "Together these used 55 vCPU-minutes."]}}